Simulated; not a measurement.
{"formula": "CsPtO2", "space_group": "Cmcm", "property": "magnetic ground state among collinear orders", "method": {"name": "r²SCAN+rVV10", "program": "dft", "known_error": "On insulators without a U in our tests, it told rightly whether a magnet has a net moment or is an antiferromagnet in 124 of 135, missed measured ordered moments by 0.4 μB on average, and gave an order to 9 of 22 that really have none. Its competing phases and elements may have used any of our builds. Put on one zero, their energies agreed within 0.13 meV per atom in nine of ten, but about one magnetic run in fifty ended in another state."}, "notes": ["The moments are spins alone, and a site's is that within a sphere whose radius is about 0.4 of its atom's shortest bond.", "The values with spin–orbit coupling rest on a further run, with no atom moved and the spins started along c. All the others leave it out."], "caution": "Some of these results are doubtful; see the notes after them.", "structure": {"cell": {"a": 5.104, "b": 12.312, "c": 6.063}, "sites": [["Cs", "4c", 0, 0.1915, 0.25], ["Pt", "4c", 0, 0.4971, 0.25], ["O", "8f", 0, 0.3982, 0.5056]], "relaxed_in": "r²SCAN+rVV10", "starting_structure": "a calculated one from the Alexandria database"}, "values": {"magnetic_order": "antiferromagnetic", "kind_of_order_is_decided_in_this_method": true, "net_moment_μB_per_formula_unit": 0.0, "site_moments_μB": {"Pt": [0.25, -0.25], "O": [0.22, -0.22, 0.18, -0.18]}, "with_spin_orbit": {"sizes_of_spin_moments_μB": {"Pt": 0.24, "O": 0.19}}, "without_it_on_the_same_k_points": {"sizes_of_spin_moments_μB": {"Pt": 0.25, "O": 0.2}}, "list_of_orders": [{"order": "the ground state's order (spins opposed in half of the Pt–Pt pairs at 3.03 Å, all at 5.10 Å and half at 6.68 Å)", "energy_meV_per_magnetic_atom": -14.0}, {"order": "spins opposed in half of the Pt–Pt pairs at 3.03 Å, half at 5.10 Å and 1/4 at 6.68 Å", "energy_meV_per_magnetic_atom": -13.8}, {"order": "spins opposed in half of the Pt–Pt pairs at 3.03 Å, none at 5.10 Å and none at 6.68 Å", "energy_meV_per_magnetic_atom": -13.6}, {"order": "spins opposed in half of the Pt–Pt pairs at 3.03 Å, none at 5.10 Å and all at 6.68 Å", "energy_meV_per_magnetic_atom": -13.6}, {"order": "parallel spins (0.4 μB on Pt)", "energy_meV_per_magnetic_atom": 0}]}, "ground_state": {"method": "r²SCAN+rVV10", "program": "dft", "energy_above_hull_meV_per_atom": 42}, "notes_on_the_results": {"notes": ["By their coarse meshes of k-points, the list's energies can be several meV off.", "Spins are opposed in half of the Pt–Pt pairs at 3.03 Å. The spins form (111) layers 1.9 Å apart, two up and two down.", "This is the lowest state found from 16 collinear starts. The list's distances and energies, per Pt, are from rougher runs with fewer k-points, on the structure relaxed from parallel spins. With the two compared states relaxed and with the full k-points, this state lies 21 meV per Pt below parallel spins. The list leaves out further states, from +0.2 up. In the list, the state at 0 is a metal.", "In its magnetic order, a distortion strains the crystal by up to 0.7% and shifts atoms by up to 0.01 Å, which is averaged out in the structure that is given. Before that averaging, Pt has 4 O (2 at 1.95, 1 at 1.98 and 1 at 1.99 Å).", "Where a spin is spread over several atoms, as here, the gap in r²SCAN+rVV10 was typically about half of HSE06's in our tests."]}}